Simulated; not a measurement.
{"formula": "Sc11Zn4Al9", "space_group": "Cmmm", "property": "relaxed structure and formation energy", "method": {"name": "r²SCAN", "program": "dft", "known_error": "On alloys and other crystals with few anions or none in our tests, it missed measured formation enthalpies by 0.05 eV per atom and volumes by 1.5% on average. Its competing phases and elements may have used any of our builds. Put on one zero, their energies agreed within 0.13 meV per atom in nine of ten, but about one magnetic run in fifty ended in another state."}, "notes": ["A learned potential took the relaxation's first steps, and DFT finished it. No distortion of lower symmetry was looked for, except any that an order of spins or orbitals brings, so the crystal may be unstable against one.", "The hull is built from a list of measured and predicted phases of these elements, in the same method. Most of those were relaxed by a learned potential and then loosely by DFT, which in a few left the potential's cell as it was.", "In our tests the cohesive energies of 22 transition metals missed by 0.4 eV per atom on average, and a compound carries its elements' errors in proportion.", "The states at the Fermi level are averaged over about 0.1 eV.", "A label such as Sc1 counts that element's sites, in the structure's order.", "The formation energy is relative to hcp Sc (ferromagnetic in r²SCAN, unlike the real metal; the moments lower that metal by about 40 meV per Sc atom), hcp Zn and fcc Al.", "Our list of phases has no other structure of this formula, so none was compared."], "caution": "Some of these results are doubtful; see the notes after them.", "values": {"formation_energy_eV_per_atom": -0.449, "energy_above_hull_meV_per_atom": 21, "cohesive_energy_eV_per_atom": 3.89, "band_gap_eV": 0.0, "states_at_fermi_level_per_eV_per_atom": 0.5, "unenhanced_sommerfeld_coefficient_mJ_per_K2_per_mol_of_atoms": 1.18, "density_g_per_cm3": 3.68, "volume_Å3_per_atom": 18.79, "magnetic_order": "ferromagnetic", "kind_of_order_is_decided_in_this_method": false, "net_moment_μB_per_formula_unit": 0.27, "dimensions_of_bonding": 3, "is_polar": false, "nearest_neighbours_Å": {"Sc–Zn": 2.71, "Zn–Al": 2.74, "Sc–Al": 2.94}, "neighbours": {"Sc1": "8 Al at 2.94 Å and 4 Sc (2 at 3.27 and 2 at 3.29 Å) [cuboctahedron]", "Sc2 and Sc4": "4 Zn at 2.71 to 2.73 Å, 6 Al at 3.01 to 3.11 Å and 2 Sc at 3.29 Å", "Sc3": "8 Al (4 at 3.06 and 4 at 3.14 Å) and 5 Sc (2 at 3.10, 1 at 3.27 and 2 at 3.29 Å)", "Sc5": "2 Zn at 2.73 Å, 6 Al (2 at 2.95, 2 at 2.99 and 2 at 3.01 Å) and 4 Sc (1 at 2.99, 1 at 3.10 and 2 at 3.29 Å)", "Zn": "6 Sc (2 at 2.71 and 4 at 2.73 Å) and 3 Al (1 at 2.74, 1 at 2.75 and 1 at 2.96 Å)", "Al1": "4 Zn at 2.96 Å, 8 Sc (4 at 3.10 and 4 at 3.11 Å) and 2 Al at 3.29 Å", "Al2 and Al3": "1 Zn at 2.74 to 2.75 Å, 3 Al (1 at 2.77 to 2.91 and 2 at 3.29 Å) and 8 Sc at 2.94 to 3.14 Å [anticuboctahedron]"}, "shortest_distances_of_other_pairs_Å": {"Zn–Zn": 3.29}, "lowest_mixture_of_other_formulas": [{"formula": "Sc3ZnAl2", "space_group": "P4/mmm", "share_of_atoms": 0.75, "formation_energy_eV_per_atom": -0.458, "structure_is_from": "Alexandria"}, {"formula": "Sc2ZnAl3", "space_group": "R-3m", "share_of_atoms": 0.25, "formation_energy_eV_per_atom": -0.508, "structure_is_by_analogy": true}], "energy_above_that_mixture_meV_per_atom": 21}, "structure": {"cell": {"a": 13.462, "b": 20.356, "c": 3.291}, "sites": [["Sc", "2a", 0, 0, 0], ["Sc", "4g", 0.304, 0, 0], ["Sc", "4i", 0, 0.1609, 0], ["Sc", "4i", 0, 0.3712, 0], ["Sc", "8p", 0.2289, 0.178, 0], ["Zn", "8q", 0.1564, 0.3975, 0.5], ["Al", "2c", 0.5, 0, 0.5], ["Al", "8q", 0.1028, 0.2679, 0.5], ["Al", "8q", 0.1451, 0.0714, 0.5]], "relaxed_in": "r²SCAN", "before_relaxation": {"source": "a calculated one from the Alexandria database", "space_group": "Cmmm", "cell": {"a": 13.489, "b": 20.383, "c": 3.316}, "sites": [["Sc", "2a", 0, 0, 0], ["Sc", "4g", 0.3009, 0, 0], ["Sc", "4i", 0, 0.1607, 0], ["Sc", "4i", 0, 0.3694, 0], ["Sc", "8p", 0.229, 0.1778, 0], ["Zn", "8q", 0.1557, 0.3979, 0.5], ["Al", "2c", 0.5, 0, 0.5], ["Al", "8q", 0.1033, 0.2669, 0.5], ["Al", "8q", 0.1433, 0.0721, 0.5]]}}, "notes_on_the_results": {"notes": ["The magnetic order is undecided, since the lowest states are too close to rank with confidence. DFT often gives a metal weak moments that the real one lacks, so this one's may not be real."]}, "run_times": {"relaxation_and_ground_state": ["The learned potential PET-MAD, first guess at the structure, which DFT may not use (24 atoms): 10 s on 4 vCPUs (AMD EPYC).", "r²SCAN single point (24 atoms, 24 k-points, spin-polarised): 37 s on 4 vCPUs (Intel Xeon).", "r²SCAN single point, 11 runs: from 8 s (24 atoms, 108 k-points, light settings) to 1.8 min (24 atoms, 108 k-points, spin-polarised, light settings) on 16 vCPUs, summing to 6.9 min.", "r²SCAN relaxation (24 atoms, 99 k-points, spin-polarised, 6 steps): 71 s on 16 vCPUs (AMD EPYC).", "r²SCAN single point with band energies (24 atoms, 192 k-points, bands at 120 k-points, spin-polarised): 92 s on 16 vCPUs (Intel Xeon).", "Together these used 2.6 vCPU-hours."]}}